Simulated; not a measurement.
{"formula": "Gd[B(OH)4](SO4)·2H2O", "space_group": "P2_1/m", "property": "magnetic ground state among collinear orders", "method": {"name": "r²SCAN+rVV10", "program": "dft", "known_error": "On compounds whose moments are Gd's in our tests, it told rightly whether a magnet has a net moment or is an antiferromagnet in 74 of 88, and gave a net moment to 14 of the 68 antiferromagnets. Its competing phases and elements may have used any of our builds. Put on one zero, their energies agreed within 0.13 meV per atom in nine of ten, but about one magnetic run in fifty ended in another state."}, "notes": ["The moments are spins alone, and a site's is that within a sphere whose radius is about 0.4 of its atom's shortest bond.", "The gap in r²SCAN+rVV10 is typically 20 to 30% too narrow, by our tests."], "caution": "Some of these results are doubtful; see the notes after them.", "values": {"magnetic_order": "ferromagnetic", "kind_of_order_is_decided_in_this_method": false, "net_moment_μB_per_formula_unit": 7.0, "magnetisation_T": 0.43, "site_moments_μB": {"Gd": 6.89}}, "structure": {"cell": {"a": 6.128, "b": 9.254, "c": 6.669, "beta": 92.56}, "sites": [["Gd", "2e", 0.1831, 0.25, 0.2635], ["H", "2e", 0.7293, 0.25, 0.9505], ["H", "2e", 0.7693, 0.25, 0.5436], ["H", "4f", 0.0297, 0.0452, 0.7174], ["H", "4f", 0.1231, 0.5619, 0.102], ["H", "4f", 0.4194, 0.5399, 0.6959], ["B", "2e", 0.6779, 0.25, 0.2461], ["S", "2e", 0.3336, 0.25, 0.7197], ["O", "2e", 0.2294, 0.25, 0.9135], ["O", "2e", 0.5718, 0.25, 0.7426], ["O", "2e", 0.8207, 0.25, 0.075], ["O", "2e", 0.8385, 0.25, 0.4153], ["O", "4f", 0.0919, 0.5006, 0.215], ["O", "4f", 0.2567, 0.1218, 0.599], ["O", "4f", 0.476, 0.6282, 0.7568]], "relaxed_in": "r²SCAN+rVV10", "starting_structure": "a calculated one from the Open Quantum Materials Database"}, "ground_state": {"method": "r²SCAN+rVV10", "program": "dft", "energy_above_hull_meV_per_atom": 2}, "notes_on_the_results": {"notes": ["The lowest orders that were compared lie within 1 meV per magnetic atom of each other, so in this method the crystal would order only below about 10 K, if at all, unless other pairs of spins couple more strongly.", "The magnetic order is undecided, since the lowest states are too close to rank with confidence. One of them has opposed spins and no net moment, and the values are for another.", "This is the lowest state found from 12 collinear starts. With the full k-points, and relaxed only where that promised a gain, the best other state, in which the share of Gd–Gd pairs that are opposed is all at 6.08 Å, none at 6.13 Å, all at 6.17 Å and none at 6.67 Å, lies within 0.1 meV per Gd of it."]}}